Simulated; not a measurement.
{"formula": "AgZn2AlO4", "space_group": "I-42m", "property": "electronic permittivity and Born charges", "method": {"name": "HSE06 perturbation theory, with the ions held, on the structure from r²SCAN", "program": "dft", "known_error": "In our tests of HSE06 on 19 crystals without moments, the electronic permittivity was typically 2% from the measured one, and at worst 35% too low."}, "notes": ["The indices and the reflectance, at normal incidence, hold well below the gap and above the vibrations, and the polarisability is by Clausius and Mossotti's relation. A single permittivity is a mean over directions, and the single index and the reflectance follow from the mean electronic permittivity. The principal indices are listed lowest first, and the birefringence is their spread.", "Tensors have x along a and y in the plane of a and b, and a Born tensor is that of the atom at its site's listed position, with a row for each direction of the field.", "The structure's stability wasn't tested in HSE06.", "The remaining notes are on the crystal's structure and ground state.", "r²SCAN puts Cu's and Ag's filled d levels too high, so such a compound's gap is typically 0.8 to 1.5 eV too narrow, and can close."], "caution": "Some of these results are doubtful; see the notes after them.", "structure": {"cell": {"a": 4.816, "c": 8.355}, "sites": [["Ag", "2a", 0, 0, 0], ["Zn", "4d", 0, 0.5, 0.25], ["Al", "2b", 0, 0, 0.5], ["O", "8i", 0.2025, 0.2025, 0.3679]], "relaxed_in": "r²SCAN", "starting_structure": "a calculated one from the Alexandria database"}, "values": {"electronic_permittivity": 3.7, "refractive_index": 1.92, "principal_refractive_indices": [1.901, 1.935, 1.935], "birefringence": 0.034, "reflectance_below_the_gap": 0.1, "electronic_polarisability_Å3_per_formula_unit": 11.0, "electronic_permittivity_tensor": [[3.75, 0, 0], [0, 3.75, 0], [0, 0, 3.61]], "born_charges_e": [{"site": "Ag", "mean": 1.18, "tensor": [[1.21, 0, 0], [0, 1.21, 0], [0, 0, 1.11]]}, {"site": "Zn", "mean": 2.19, "tensor": [[2.27, -0.08, 0], [0.08, 2.27, 0], [0, 0, 2.03]]}, {"site": "Al", "mean": 2.58, "tensor": [[2.54, 0, 0], [0, 2.54, 0], [0, 0, 2.64]]}, {"site": "O", "mean": -2.03, "tensor": [[-2.07, -0.01, 0.11], [-0.01, -2.07, 0.11], [0.11, 0.11, -1.95]]}]}, "ground_state": {"method": "r²SCAN", "program": "dft", "energy_above_hull_meV_per_atom": 91, "magnetic_order": "none"}, "notes_on_the_results": {"notes": ["Where the gap without exact exchange is narrow or closed, as it is here, HSE06's electronic permittivity can be far off."]}, "run_times": {"this_property": ["HSE06 single point (8 atoms, 75 k-points): 11 s on 16 vCPUs (AMD EPYC).", "HSE06 DFPT permittivity and Born charges with their ground state (8 atoms, 75 k-points, further k-points of its own for the field's response): 44 s on 16 vCPUs (AMD EPYC).", "Together these used 15 vCPU-minutes."]}}